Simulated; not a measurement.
{"formula": "Sc3Mn7B2", "space_group": "R-3m", "property": "electric field gradients and quadrupole couplings", "method": {"name": "r²SCAN", "program": "dft", "known_error": "In our tests on 74 crystals, none a known magnet or with a U, 83 quadrupole couplings lay typically 10% from the measured ones, but small ones can be far off, and in four salts with nearly degenerate d orbitals Fe's Mössbauer splittings were mostly 1.6 to 3 times too large."}, "notes": ["The gradients are for atoms at rest. Vzz is the tensor's principal value of largest size. A coupling is the size of eQVzz/h, for the isotope's tabulated quadrupole moment Q (Stone, IAEA, INDC(NDS)-0833, 2021). A site's number counts its element's sites in the structure's order.", "The remaining notes are on the crystal's structure and ground state.", "r²SCAN can give a metal moments that are too large, or that the real one lacks, and can choose the wrong order.", "r²SCAN's large moments on Mn made several metals' volumes over 5% too large in our tests."], "caution": "The crystal's structure or ground state is in some doubt; see the notes after the results.", "values": {"sites": {"Sc1": {"Vzz_1e21_V_per_m2": -0.74, "asymmetry": 0.68, "isotope": "45Sc", "quadrupole_coupling_size_MHz": 3.96, "highest_NQR_line_MHz": 0.806}, "Sc2": {"Vzz_1e21_V_per_m2": -1.23, "asymmetry": 0.17, "isotope": "45Sc", "quadrupole_coupling_size_MHz": 6.57, "highest_NQR_line_MHz": 1.4}, "Mn1": {"Vzz_1e21_V_per_m2": -3.82, "asymmetry": 0.34, "isotope": "55Mn", "quadrupole_coupling_size_MHz": 30.4, "highest_NQR_line_MHz": 8.93}, "Mn2": {"Vzz_1e21_V_per_m2": -4.67, "asymmetry": 0.06, "isotope": "55Mn", "quadrupole_coupling_size_MHz": 37.2, "highest_NQR_line_MHz": 11.2}, "B": {"Vzz_1e21_V_per_m2": -0.55, "asymmetry": 0.65, "Vzz_axis": "at 51° to its shortest bond (to Mn)", "isotope": "11B", "quadrupole_coupling_size_MHz": 0.543, "highest_NQR_line_MHz": 0.29}}}, "structure": {"cell": {"a": 5.172, "c": 21.52}, "sites": [["Sc", "3a", 0, 0, 0], ["Sc", "6c", 0, 0, 0.141], ["Mn", "3b", 0, 0, 0.5], ["Mn", "18h", 0.1641, 0.8359, 0.2634], ["B", "6c", 0, 0, 0.3356]], "relaxed_in": "r²SCAN", "starting_structure": "a calculated one from the Alexandria database"}, "ground_state": {"method": "r²SCAN", "program": "dft", "energy_above_hull_meV_per_atom": 72, "magnetic_order": "antiferromagnetic"}, "notes_on_the_results": {"notes": ["By Löwdin's projections, B's p orbital along the axis of Vzz holds 1.02 electrons, and the two across it 0.98 each on average. These counts move charge from anions to cations, so they compare only between sites with like neighbours, and to about 0.03 electron. In our tests an imbalance of under 0.2 electron followed the gradient poorly.", "At Sc1, Sc2, Mn1 and Mn2, a coarser mesh of k-points may change the gradient by up to a quarter, or by 0.04 × 10²¹ V/m² where it is small.", "The gradients are those of the magnetic state, whose order, uneven filling of the orbitals or slight distortion can give a site a gradient or an asymmetry that the structure's symmetry forbids. Where it makes a site's atoms differ, the largest is given. Vzz runs from −4.67 to −4.43 at Mn2. An NQR line leaves out the hyperfine field of that order, which would split it.", "The remaining notes are on the crystal's structure and ground state.", "In its magnetic order, a distortion strains the crystal by up to 0.9% and shifts atoms by up to 0.08 Å, which is averaged out in the structure that is given."]}, "run_times": {"this_property": ["r²SCAN single point with electric field gradients, 2 runs (24 atoms, spin-polarised): 58 s (288 k-points) and 1.8 min (576 k-points) on 16 vCPUs (AMD EPYC).", "r²SCAN single point (24 atoms, 288 k-points, spin-polarised): 88 s on 16 vCPUs (AMD EPYC).", "Together these used 67 vCPU-minutes."]}}